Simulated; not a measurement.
{"formula": "MgGeO3", "space_group": "C2/c", "property": "lattice thermal conductivity", "of": {"temperature_K": 300}, "method": {"name": "the phonons' Boltzmann equation with three-phonon, four-phonon and isotope scattering, and wave-like tunnelling between branches, on forces from r²SCAN", "program": "The DFT code, phono3py 4.13 and FourPhonon 1.3, with our own scripts for the force constants", "known_error": "In our test of r²SCAN near 300 K on 44 crystals that are bonded in three dimensions, it lay typically 13% above single crystals' measured values and 50% above polycrystals', and one in ten was off by a factor of 2."}, "notes": ["The crystal is taken as perfectly ordered, and any mixing of its elements on one kind of site, as in a solid solution, would usually lower the conductivity, and greatly if their masses differ widely.", "The conductivity is a mean over directions, for the perfect lattice as it is at 0 K, whether or not that survives to this temperature.", "The force constants were fitted to the forces in 70 randomly displaced supercells, with Born charges found by perturbation theory with r²SCAN.", "The strongest bonds set the cubic forces' share, which says little of a loosely held atom.", "The carriers' medians are weighted by the heat that each mode carries, and that of the free path needn't be the product of the other two. These medians follow whichever modes still carry the heat, so more scattering can raise them.", "Branches are counted from the lowest at each wavevector.", "The phonons' mesh has 350 wavevectors, and a listed mode's share of the heat is that of all its equivalent wavevectors together. The modes nearest Γ also stand for the longer waves that the mesh misses, so their shares, and those of the lowest frequencies, depend on the mesh.", "Tunnelling between branches is in the conductivity, and is left out of the shares of the heat and of the medians. Tunnelling isn't calculated again for any figure in grains, with one isotope or without four-phonon scattering.", "The grains' walls are taken to scatter every phonon.", "Wavevectors q are in the reciprocal axes of the conventional cell.", "The remaining notes are on the crystal's structure and ground state.", "The gap in r²SCAN is typically 20 to 30% too narrow, by our tests."], "structure": {"cell": {"a": 9.604, "b": 8.931, "c": 5.163, "beta": 100.84}, "sites": [["Mg", "4e", 0, 0.0926, 0.25], ["Mg", "4e", 0, 0.7305, 0.25], ["Ge", "8f", 0.1997, 0.4052, 0.29], ["O", "8f", 0.116, 0.0904, 0.6309], ["O", "8f", 0.1172, 0.2566, 0.1182], ["O", "8f", 0.1389, 0.4302, 0.5981]], "relaxed_in": "r²SCAN", "starting_structure": "a measured one from the Crystallography Open Database"}, "values": {"conductivity_W_per_m_K": 13, "conductivity_by_axis_W_per_m_K": {"a": 11, "b": 9.8, "c": 17}, "principal_conductivities_W_per_m_K": [9.8, 10, 18], "isotopically_pure_conductivity_W_per_m_K": 13, "conductivity_in_100_nm_grains_W_per_m_K": 7.4, "lattice_thermal_diffusivity_mm2_per_s": 4.7, "isochoric_heat_capacity_MJ_per_m3_K": 2.72, "heat_carriers": {"median_free_path_nm": 75, "median_speed_km_per_s": 3.9, "median_lifetime_ps": 16, "percent_of_heat_capacity_that_carries_half_the_heat": 0.68}, "frequency_below_which_heat_is_carried_cm-1": {"50%": 79, "90%": 221}, "percent_of_heat_by_frequency_cm-1": {"0 to 50": 21, "50 to 100": 45, "100 to 150": 17, "150 to 200": 6, "200 to 250": 5, "250 to 300": 3, "over 300": 4}, "percent_of_heat_by_branch": {"1": 21, "2": 35, "3": 21, "4": 2, "5": 3, "6": 2, "7 to 60": 16}, "modes_that_carry_the_most_heat": [{"branch": 2, "at": "q = (0, 1/5, 0)", "equivalent_wavevectors": 2, "frequency_cm-1": 36, "speed_km_per_s": 4.8, "lifetime_ps": 140, "percent_of_heat": 4.8}, {"branch": 3, "at": "q = (1/5, 0, 0)", "equivalent_wavevectors": 2, "frequency_cm-1": 52, "speed_km_per_s": 7.2, "lifetime_ps": 44, "percent_of_heat": 3.2}, {"branch": 2, "at": "q = (0, 0, 1/7)", "equivalent_wavevectors": 2, "frequency_cm-1": 43, "speed_km_per_s": 4.6, "lifetime_ps": 76, "percent_of_heat": 3.1}, {"branch": 3, "at": "q = (0, 0, 1/7)", "equivalent_wavevectors": 2, "frequency_cm-1": 72, "speed_km_per_s": 7.5, "lifetime_ps": 27, "percent_of_heat": 2.9}, {"branch": 3, "at": "q = (0, 1/5, 1/7)", "equivalent_wavevectors": 4, "frequency_cm-1": 89, "speed_km_per_s": 6.8, "lifetime_ps": 18, "percent_of_heat": 2.4}, {"branch": 2, "at": "q = (0, 1/5, 1/7)", "equivalent_wavevectors": 4, "frequency_cm-1": 51, "speed_km_per_s": 4.2, "lifetime_ps": 44, "percent_of_heat": 2.4}, {"branch": 3, "at": "q = (1/5, 1/5, 0)", "equivalent_wavevectors": 4, "frequency_cm-1": 73, "speed_km_per_s": 6.9, "lifetime_ps": 16, "percent_of_heat": 1.9}, {"branch": 3, "at": "q = (0, 1/5, 0)", "equivalent_wavevectors": 2, "frequency_cm-1": 50, "speed_km_per_s": 6.4, "lifetime_ps": 30, "percent_of_heat": 1.9}], "heat_capacity_weighted_anharmonic_linewidth_percent_of_frequency": 1.1, "cubic_forces_at_classical_thermal_displacements_percent_of_harmonic": 15, "four_phonon_percent_of_heat_carrying_phonons_scattering": 3, "tunnelling_percent_of_conductivity": 4}, "ground_state": {"method": "r²SCAN", "program": "dft", "energy_above_hull_meV_per_atom": 0, "magnetic_order": "none"}, "notes_on_the_results": {"notes": ["The direction of the lowest principal value lies along b.", "The conductivity would be 3% higher without four-phonon scattering, and unchanged in the relaxation-time approximation.", "Our own correction for the longest sound waves, which phono3py's mesh samples poorly, gives 16% of the conductivity.", "A separate calculation of its harmonic spectrum, by frozen waves, found no imaginary mode at its own wavevectors."]}, "run_times": {"this_property": ["Drawing of randomly displaced supercells: 3 s on 4 vCPUs (AMD EPYC).", "r²SCAN single point, 68 runs: from 7 s (80 atoms, 4 k-points) to 24 s (100 atoms, 2×2×2 k-mesh) on 16 vCPUs, summing to 15 min.", "r²SCAN single point, 6 runs: from 19 s (60 atoms, 6 k-points) to 26 s (100 atoms, 2 k-points) on 4 vCPUs (AMD EPYC), summing to 2.1 min.", "r²SCAN DFPT permittivity and Born charges with their ground state (20 atoms, 48 k-points, further k-points of its own for the field's response): 17 s on 16 vCPUs (AMD EPYC).", "phono3py and FourPhonon, phonon Boltzmann transport with three-phonon scattering and randomly sampled four-phonon processes, after a fit of force constants to given forces (20 atoms, 350 three-phonon q-points): 5.3 min on 16 vCPUs (Intel Xeon).", "Together these used 5.5 vCPU-hours."]}}